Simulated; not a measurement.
{"formula": "EuVO4", "space_group": "I4_1/a", "property": "magnetic ground state among collinear orders", "method": {"name": "r²SCAN", "program": "dft", "known_error": "On compounds whose moments are Eu's in our tests, it told rightly whether a magnet has a net moment or is an antiferromagnet in 40 of 65, gave a net moment to 25 of the 51 antiferromagnets, and gave moments to all 6 that have no magnetic order. Its competing phases and elements may have used one too. Put on one zero, their energies agreed within 0.13 meV per atom in nine of ten, but about one magnetic run in fifty ended in another state."}, "notes": ["The moments are spins alone, and a site's is that within a sphere whose radius is about 0.4 of its atom's shortest bond.", "A real form can lie above another if it is made at high pressure or temperature. DFT can also misrank two forms, as r²SCAN puts rutile above anatase, and hcp Co above bcc.", "r²SCAN puts Eu's filled 4f levels too high, which narrows the gap of a compound of divalent Eu or closes it, and its volume can be 5% too small. It also binds trivalent Eu too weakly, by about 0.6 eV for each Eu atom beyond its usual error, in our test against measurement.", "Beside the open 4f shell of trivalent Ce, Eu or Yb, the gap in r²SCAN usually opens at the 4f levels, and was 4 to 8 times too narrow in our tests on five oxides."], "caution": "Some of these results are doubtful; see the notes after them.", "values": {"magnetic_order": "ferromagnetic", "kind_of_order_is_decided_in_this_method": false, "net_moment_μB_per_formula_unit": 6.0, "magnetisation_T": 0.95, "site_moments_μB": {"Eu": 5.98, "O": -0.03}, "list_of_orders": [{"order": "parallel spins", "energy_meV_per_magnetic_atom": 0}, {"order": "spins opposed in half of the Eu–Eu pairs at 3.82 Å and none at 5.09 Å", "energy_meV_per_magnetic_atom": 1.0}, {"order": "spins opposed in all of the Eu–Eu pairs at 3.82 Å and none at 5.09 Å", "energy_meV_per_magnetic_atom": 1.2}, {"order": "spins opposed in 1/4 of the Eu–Eu pairs at 3.82 Å and half at 5.09 Å", "energy_meV_per_magnetic_atom": 1.2}]}, "structure": {"origin_choice": 2, "cell": {"a": 5.094, "c": 11.4}, "sites": [["Eu", "4a", 0, 0.25, 0.125], ["V", "4b", 0, 0.25, 0.625], ["O", "16f", 0.1404, 0.0007, 0.7054]], "relaxed_in": "r²SCAN", "starting_structure": "a calculated one from the Materials Project"}, "ground_state": {"method": "r²SCAN", "program": "dft", "energy_above_hull_meV_per_atom": 12}, "notes_on_the_results": {"notes": ["By their coarse meshes of k-points, the list's energies can be several meV off.", "The crystal lies 12 meV per atom above another structure of this formula, one from the Materials Project in space group I4_1/amd.", "Its Eu has a moment of about 6 μB, which marks it as trivalent, or nearly so. The real trivalent ion has no moment in its ground state, since its orbital moment, which is left out here, cancels its spin. r²SCAN also puts its one empty majority-spin 4f level at or just above the Fermi level, which closes any real gap or makes it far too narrow.", "The magnetic order is undecided, since the lowest states are too close to rank with confidence. One of them has opposed spins and no net moment, and the values are for another.", "This is the lowest state found from six collinear starts. The list's distances and energies, per Eu, are from rougher runs with fewer k-points, on the structure relaxed from parallel spins. With the full k-points, and relaxed only where that promised a gain, the best other state lies 1.0 meV per Eu higher. The gap depends on the order: in r²SCAN and on the same k-points, another state, with opposed spins and no net moment, has a gap that is 0.08 eV wider. The list leaves out further states, from +1.5 up."]}}